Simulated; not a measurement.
{"formula": "Li2MgPuS4", "space_group": "P2/m", "property": "refractive index and optical absorption", "method": {"name": "r²SCAN by independent particles, moved to HSE06's gap, without excitons, local fields, phonons or spin–orbit coupling", "program": "dft", "known_error": "We have no test on magnets, and in our tests on 54 other crystals with direct gaps over 1.2 eV, it missed the refractive index measured below the gap by 3% on average."}, "notes": ["In a magnet one shift for all transitions is crude, and those within an ion's own shell, which colour many such crystals, are missing. With Pu, spin–orbit coupling could lower the edge by anything from almost nothing to about 1.2 eV, and no value from this spectrum is corrected for that. If p, d or f levels of Pu form a band edge, spin–orbit coupling mixes them, which can brighten a weak or forbidden transition, though not one that parity forbids, and can shrink the spread between polarisations. r²SCAN misplaces the f levels of Pu, so the transitions from or to them are unreliable.", "Spin–orbit coupling, which is left out, splits a partly filled f shell, and may change the gap and this spectrum markedly.", "The onsets share the error of HSE06's gap. We have no test on such magnets, and in our tests on four magnetic dioxides of actinides HSE06 missed the measured gap by 0.3 eV on average.", "The remaining notes are on the crystal's structure and ground state.", "A partly filled 5f shell has several states in r²SCAN, and a calculation can end in one that is up to 0.1 eV per atom above the lowest, with another gap and another ranking of the magnetic orders.", "r²SCAN puts the filled 5f levels of plutonium too high and the empty ones too low, so the real gap may be much wider than r²SCAN's.", "With spin–orbit coupling a gap in r²SCAN is usually too narrow, so it needn't be nearer the real one than the gap without.", "r²SCAN can choose the wrong magnetic order, or give one to a crystal that really has none."], "caution": "Some of these results are doubtful; see the notes after them.", "values": {"refractive_index_at_long_wavelengths": 2.46, "electronic_permittivity": 6.06, "refractive_index_at_589_nm": 2.79, "refractive_index_at_589_nm_by_polarisation": {"at 44° from c": 2.56, "along b": 2.79, "at 25° from a": 2.99}, "birefringence_at_long_wavelengths": 0.251, "birefringence_at_589_nm": 0.434, "abbe_number": null, "onset_of_direct_absorption_at_1_per_μm_eV": 1.98, "onset_above_band_gap_eV": 0.15, "onset_of_direct_absorption_at_10_per_μm_eV": 2.71, "direct_absorption_at_589_nm_per_μm": 2.4, "efficiency_of_an_ideal_solar_cell_0.5_μm_thick_by_direct_absorption_percent": 21.3}, "structure": {"cell": {"a": 6.478, "b": 3.866, "c": 6.48, "beta": 108.87}, "sites": [["Li", "1a", 0, 0, 0], ["Li", "1e", 0.5, 0.5, 0], ["Mg", "1f", 0, 0.5, 0.5], ["Pu", "1g", 0.5, 0, 0.5], ["S", "2m", 0.2411, 0, 0.7409], ["S", "2n", 0.2484, 0.5, 0.251]], "relaxed_in": "r²SCAN", "starting_structure": "a calculated one from the Alexandria database"}, "ground_state": {"method": "r²SCAN", "program": "dft", "energy_above_hull_meV_per_atom": 12, "magnetic_order": "antiferromagnetic"}, "notes_on_the_results": {"notes": ["Every transition is moved up by 0.90 eV, which makes the least direct gap 1.88 eV, as in HSE06. The band gap in HSE06 is 1.83 eV, and without phonons nothing is absorbed between the two.", "The transition across r²SCAN's least direct gap is forbidden or nearly so: its Kane energy 2|p|²/m is under 0.01 eV. The first transition at that point whose mean Kane energy is 1 eV or more lies 1.98 eV higher.", "Some polarisation reaches 1 per μm at 1.95 eV, and at 2.16 eV all of them do, a spread of 0.21 eV. The first polarisation lies at 16° from a and the last along b, 90° apart.", "Up to 9 eV, the mean ε₂, smoothed by 0.1 eV, has peaks of 5.1 at 4.3 eV and 4.5 at 5.4 eV.", "Light of 589 nm lies above the direct gap, so the index there is the real part of a complex one, which we haven't tested and which can change fast with the wavelength. The mean index rises by 0.0676 from 656 to 486 nm, for an Abbe number of 26.4, which doesn't count, since the crystal absorbs at or near those wavelengths.", "Sunlight (AM1.5G) offers 18.9 mA/cm² above the band gap of 1.83 eV, of which a film 500 nm thick on a mirror, with no reflection at its front, absorbs 15.2 by direct transitions. With only the radiative loss of a perfect absorber with that gap, a film's efficiency would be 21.3%.", "The remaining notes are on the crystal's structure and ground state.", "The ground state's moments on plutonium are the spins alone, without the orbital moments that spin–orbit coupling brings. The real moments on plutonium, and their order, may be quite different, or they may vanish."]}, "run_times": {"this_property": ["HSE06 single point with band energies, 2 runs (16 atoms, 24 k-points, bands at 8 k-points, spin-polarised): 3.4 to 5.1 min each on 16 vCPUs.", "PBEsol+U single point, 2 runs (16 atoms, 8 k-points, spin-polarised): 11 to 16 s each on 4 vCPUs (Intel Xeon).", "PBEsol+U search for the lowest filling of the orbitals (16 atoms, 8 k-points, spin-polarised, light settings): 42 s on 4 vCPUs (Intel Xeon).", "r²SCAN single point with independent-particle optics, 2 runs (16 atoms, 128 k-points, spin-polarised): 16 s (1 k-point for the optics, 47 empty bands) and 7.3 min (84 empty bands, k·p interpolation between the k-points) on 16 vCPUs.", "Together these used 4.3 vCPU-hours."]}}